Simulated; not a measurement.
{"formula": "BaSr2AsN", "space_group": "P4/mmm", "property": "Bader charges", "method": {"name": "r²SCAN+rVV10, with Bader's analysis of the density", "program": "our DFT code", "known_error": "In our tests on over 100 crystals, our DFT code's and VASP's mean charges of an element differed by 0.01 e in the median, and by about 0.3 e at most, in perchlorates, where our DFT code's match a calculation with all the electrons."}, "notes": ["A Bader charge is not an oxidation state: in a salt it's usually smaller, and in an alloy it also counts how the atoms share the space.", "Our own script averages the atoms' charges, and gives any maximum of the density on a bond between two like atoms of a non-metal or metalloid to those atoms.", "Electrons between the atoms, as in an electride, count as an atom's unless the density has a maximum there."], "caution": "The crystal's structure or ground state is in some doubt; see the notes after the results.", "structure": {"cell": {"a": 5.103, "c": 5.347}, "sites": [["Ba", "1a", 0, 0, 0], ["Sr", "2e", 0, 0.5, 0.5], ["As", "1c", 0.5, 0.5, 0], ["N", "1b", 0, 0, 0.5]], "relaxed_in": "r²SCAN+rVV10", "starting_structure": "a calculated one from the Alexandria database"}, "values": {"mean_charges_e": {"Ba": 1.24, "Sr": 1.38, "As": -2.02, "N": -1.98}, "mean_basin_volumes_Å3": {"Ba": 27.4, "Sr": 20.9, "As": 50.8, "N": 19.4}}, "ground_state": {"method": "r²SCAN+rVV10", "program": "our DFT code", "energy_above_hull_meV_per_atom": 70, "magnetic_order": "none"}, "notes_on_the_results": {"notes": ["The remaining notes are on the crystal's structure and ground state.", "The ground state's bands, in r²SCAN+rVV10, touch or overlap only slightly, and that functional can close a real gap."]}, "run_times": {"this_property": ["Our DFT code, r²SCAN+rVV10 single point with Bader charges (5 atoms, 588 k-points): 23 s on 4 vCPUs (AMD EPYC)."]}}